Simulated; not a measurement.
{"formula": "Sb4Te3", "space_group": "R-3m", "property": "phonon spectrum", "method": {"name": "harmonic phonons by finite displacements in r²SCAN+rVV10", "program": "The DFT code for the forces and phonopy 4.13 for the interpolation, with our own scripts for the force constants and sums", "known_error": "In our tests on crystals that r²SCAN makes metals without moments, the entropy at 298 K was typically 2% from the measured one and at worst 13% too low (13 crystals), the highest optical frequency at Γ, without any longitudinal shift, typically 4% and at worst 14% (14), and the zone's boundary wasn't tested."}, "notes": ["The force constants are from frozen waves at 4 distinct wavevectors, on a superlattice that is at least 8 Å across. One 10.5 Å across wasn't run, since it might have passed our limits on one calculation's memory, time or number of runs. The softest waves were calculated again with more k-points.", "The electrons are smeared by 0.15 eV, which weakens any anomaly that comes from the Fermi surface.", "The sums over the modes are given whether or not the crystal survives to each temperature, and leave out anharmonicity, thermal expansion and the electrons' part.", "The k-points can move a metal's low modes far: in our tests a denser mesh raised one by half in one metal, and made a large imaginary one real in another.", "An instability that the Fermi surface causes between the calculated wavevectors could be missed, as could a weak one to a uniform strain.", "The Debye temperature is that of a Debye spectrum with the same mean frequency, and can lie far from the usual one, which rests on the sound waves.", "The dispersion's lines are in the reciprocal axes of the conventional cell, and run from Γ up to the wave that doubles the primitive cell. A point with * is interpolated, which is least sure for the lowest branches, and can make a real mode imaginary. On a superlattice under 10 Å across, a low mode with * can be off by half or more, as one was in our test of HfVGe.", "Wavevectors q are in the reciprocal axes of the conventional cell.", "The values leave out spin–orbit coupling."], "caution": "Some of these results are doubtful; see the notes after them.", "values": {"has_imaginary_modes": false, "highest_frequency_cm-1": 177, "optical_frequencies_at_gamma_cm-1": [15, 15, 22, 23, 23, 27, 43, 43, 46, 46, 48, 48, 54, 64, 68, 75, 75, 88, 88, 101, 101, 102, 102, 107, 107, 107, 107, 112, 116, 141, 141, 152, 153, 153, 162, 167, 168, 173, 177], "frequencies_at_zone_boundary_cm-1": {"q = (0, 0, 3/2)": [11, 11, 11, 11, 13, 13, 23, 23, 30, 43, 43, 47, 47, 47, 47, 53, 65, 67, 76, 76, 86, 86, 101, 101, 102, 102, 106, 106, 107, 107, 114, 116, 141, 141, 153, 153, 157, 160, 168, 168, 173, 177], "q = (0, 1/2, 1)": [34, 35, 47, 49, 52, 53, 61, 61, 61, 62, 66, 67, 69, 71, 73, 77, 78, 78, 83, 84, 85, 86, 97, 99, 100, 101, 102, 102, 106, 106, 109, 110, 128, 130, 134, 138, 143, 143, 152, 153, 157, 162], "q = (1/2, 0, 1/2)": [34, 35, 47, 48, 53, 54, 59, 60, 64, 65, 65, 67, 68, 72, 72, 75, 78, 80, 82, 83, 85, 86, 97, 99, 100, 101, 102, 102, 106, 106, 109, 110, 128, 130, 134, 138, 143, 143, 152, 153, 157, 162]}, "dispersion_cm-1": {"(ζ, 0, 0)": {"ζ = 0": [0, 0, 0, 15, 15, 22, 23, 23, 27, 43, 43, 46, 46, 48, 48, 54, 64, 68, 75, 75, 88, 88, 101, 101, 102, 102, 107, 107, 107, 107, 112, 116, 141, 141, 152, 153, 153, 162, 167, 168, 173, 177], "ζ = 3/4*": [30, 34, 37, 45, 46, 47, 47, 49, 50, 51, 51, 52, 64, 65, 67, 71, 75, 77, 88, 90, 92, 92, 93, 96, 99, 100, 101, 101, 106, 108, 118, 120, 141, 141, 142, 145, 146, 146, 147, 151, 162, 163], "ζ = 3/2": [34, 35, 47, 49, 52, 53, 61, 61, 61, 62, 66, 67, 69, 71, 73, 77, 78, 78, 83, 84, 85, 86, 97, 99, 100, 101, 102, 102, 106, 106, 109, 110, 128, 130, 134, 138, 143, 143, 152, 153, 157, 162]}, "(ζ, ζ, 0)": {"ζ = 0": [0, 0, 0, 15, 15, 22, 23, 23, 27, 43, 43, 46, 46, 48, 48, 54, 64, 68, 75, 75, 88, 88, 101, 101, 102, 102, 107, 107, 107, 107, 112, 116, 141, 141, 152, 153, 153, 162, 167, 168, 173, 177], "ζ = 1/3*": [48, 48, 49, 50, 60, 62, 62, 64, 65, 65, 68, 69, 82, 82, 85, 85, 88, 88, 92, 92, 92, 94, 95, 95, 96, 100, 100, 100, 108, 108, 112, 112, 123, 123, 126, 126, 142, 142, 143, 144, 146, 146], "ζ = 1/2": [34, 35, 47, 49, 52, 53, 61, 61, 61, 62, 66, 67, 69, 71, 73, 77, 78, 78, 83, 84, 85, 86, 97, 99, 100, 101, 102, 102, 106, 106, 109, 110, 128, 130, 134, 138, 143, 143, 152, 153, 157, 162]}, "(0, 0, ζ)": {"ζ = 0": [0, 0, 0, 15, 15, 22, 23, 23, 27, 43, 43, 46, 46, 48, 48, 54, 64, 68, 75, 75, 88, 88, 101, 101, 102, 102, 107, 107, 107, 107, 112, 116, 141, 141, 152, 153, 153, 162, 167, 168, 173, 177], "ζ = 3/4*": [6, 6, 7, 14, 14, 19, 23, 23, 29, 43, 43, 46, 46, 48, 48, 53, 65, 68, 75, 75, 87, 87, 101, 101, 102, 102, 107, 107, 107, 107, 113, 116, 141, 141, 153, 153, 154, 161, 168, 168, 173, 177], "ζ = 3/2": [11, 11, 11, 11, 13, 13, 23, 23, 30, 43, 43, 47, 47, 47, 47, 53, 65, 67, 76, 76, 86, 86, 101, 101, 102, 102, 106, 106, 107, 107, 114, 116, 141, 141, 153, 153, 157, 160, 168, 168, 173, 177]}}, "density_of_states": {"bin_width_cm-1": 10, "percent_of_modes": [0, 0, 1, 4, 8, 9, 10, 7, 8, 13, 11, 4, 3, 4, 11, 5, 2, 0]}, "mean_frequency_cm-1": 92, "mean_frequency_by_element_cm-1": {"Sb": 95, "Te": 89}, "debye_temperature_of_the_mean_frequency_K": 177, "widest_gap_cm-1": 0, "zero_point_energy_meV_per_atom": 17.2, "vibrational_free_energy_meV_per_atom": {"50 K": 16, "100 K": 7, "200 K": -25, "298 K": -68, "600 K": -247, "1000 K": -544}, "vibrational_entropy_J_per_K_mol_atoms": {"50 K": 9.4, "100 K": 22.0, "200 K": 37.9, "298 K": 47.5, "600 K": 64.8, "1000 K": 77.5}, "isochoric_heat_capacity_J_per_K_mol_atoms": {"50 K": 14.5, "100 K": 21.3, "200 K": 23.9, "298 K": 24.5, "600 K": 24.8, "1000 K": 24.9}, "isochoric_specific_heat_at_298_K_J_per_g_K": 0.197, "mean_on_site_force_constant_N_per_m": {"Sb": 78, "Te": 65}, "rms_displacement_along_one_axis_at_298_K_Å": {"Sb": 0.12, "Te": 0.107}, "rms_displacement_along_one_axis_at_0_K_Å": {"Sb": 0.043, "Te": 0.041}, "rms_displacement_by_axis_at_298_K_Å": {"Sb": {"c": 0.141, "perpendicular to c": 0.108}, "Te": {"c": 0.119, "perpendicular to c": 0.1}}}, "structure": {"cell": {"a": 4.302, "c": 84.315}, "sites": [["Sb", "6c", 0, 0, 0.0319], ["Sb", "6c", 0, 0, 0.2507], ["Sb", "6c", 0, 0, 0.3195], ["Sb", "6c", 0, 0, 0.4626], ["Te", "6c", 0, 0, 0.1058], ["Te", "6c", 0, 0, 0.1841], ["Te", "6c", 0, 0, 0.3958]], "relaxed_in": "r²SCAN+rVV10", "starting_structure": "a measured one from the Crystallography Open Database"}, "ground_state": {"method": "r²SCAN+rVV10", "program": "dft", "energy_above_hull_meV_per_atom": 2, "magnetic_order": "none"}, "notes_on_the_results": {"notes": ["The zone's boundary is listed only where a wave doubles the cell. The softest mode there has 63% of its kinetic energy on Sb and 37% on Te, and moves the atoms mostly perpendicular to c.", "The spectrum has no gap wider than 6 cm⁻¹.", "The displacements are rough, since they rest on long waves that slide layers, chains or molecules past one another.", "It's calculated as a metal, without LO–TO splitting, so if the real crystal has a gap, the top of each band of modes may be too low.", "The remaining notes are on the crystal's structure and ground state.", "The ground state's bands, in r²SCAN+rVV10, touch or overlap only slightly, and that functional can close a real gap."]}, "run_times": {"this_property": ["r²SCAN+rVV10 single point, 58 runs: from 23 s (14 atoms, 392 k-points) to 5.9 min (28 atoms, 484 k-points) on 16 vCPUs (AMD EPYC), summing to 2.8 h.", "phonopy, phonon spectrum and thermal properties from given force constants (14 atoms): 2 s on 4 vCPUs (AMD EPYC).", "phonopy, phonon density of states from given force constants (14 atoms): 2 s on 4 vCPUs (AMD EPYC).", "phonopy, phonon dispersion from given force constants (14 atoms): 2 s on 4 vCPUs (AMD EPYC).", "Together these used 44 vCPU-hours."]}}